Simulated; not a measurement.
{"material": "amorphous SrO on 4H-SiC", "family": "amorphous insulators on GaN and silicon carbide", "design": {"channel": "4H-SiC", "host": "Sr", "guest": null, "share": 0.1, "nitrogen": 0}, "what": "one periodic stack of amorphous SrO and 4H-SiC(0001), with two interfaces", "formula": "Sr47C120H24O59Si120", "method": "Quenched from the melt with the learned potential PET-MAD, and partly relaxed in r²SCAN with the channel's inner planes held. The barriers use this stack's line-up, HSE06 edges for the channel, and dielectric-dependent PBE0 edges for the vibrating glass. The channel is two mirrored halves, whose backs are capped with hydrogen and face each other across a gap.", "check_against_measurements": {"summary": "Barriers for holes were compared with 18 photoemission values from three groups, mostly of simple oxides on GaN. A change of insulator within one group's values was 0.63 eV off, against 1.03 eV for predicting no change, but among the metal oxides alone it was hardly better than predicting no change. Barriers for electrons failed the same check (1.6 eV off, no better than no change), and oxynitrides, the interface's own dipole and the other properties are unchecked.", "properties": {"barrier for holes": {"bar": "missed, with an error in a change of 0.63 eV, where 0.5 was allowed and predicting no change gives 1.03", "least_change_taken_as_resolved": "0.65 eV"}}, "failed": {"barrier for electrons": "an error in a change of 1.63 eV, against a bar of 0.50 and 1.60 for predicting no change"}}, "caveats": ["The hybrid's gaps of these glasses can miss those of real films by about 2 eV either way. Silica's is 9.9 eV against a measured 8.9 (Afanas'ev and Stesmans, 2000), and MgO's barriers on GaN are 2.3 eV for holes and 0.1 for electrons, against a measured 1.2 and 2.8 (Supardan and colleagues, 2019)."], "caution": "Some of these results are doubtful; see the notes after them.", "quench_ps": 13.8, "barriers_ev": {"electrons": -0.011, "holes": 0.999}, "r2scan_gap_at_one_k_point_ev": 1.06, "largest_force_left_ev_angstrom": 0.059, "structure_from_learned_potential": {"lattice_angstrom": [[9.228, 5.328, 0.0], [-9.228, 5.328, 0.0], [0.0, 0.0, 51.43]], "sites_fractional": [["Si", 0.0037, 0.5063, 0.5341], ["Si", 0.1687, 0.8345, 0.5332], ["Si", 0.0035, 0.9998, 0.5359], ["Si", 0.1671, 0.3368, 0.5347], ["Si", 0.3393, 0.6727, 0.5337], ["Si", 0.3394, 0.1705, 0.535], ["Si", 0.4942, 0.4984, 0.5337], ["Si", 0.672, 0.8368, 0.5245], ["Si", 0.5033, 0.0064, 0.5254], ["Si", 0.6676, 0.3374, 0.5337], ["Si", 0.8311, 0.667, 0.535], ["Si", 0.8343, 0.167, 0.534], ["C", 0.1718, 0.67, 0.5208], ["C", 0.3347, 0.0028, 0.5202], ["C", 0.169, 0.1676, 0.5224], ["C", 0.3327, 0.5037, 0.5208], ["C", 0.5042, 0.8383, 0.5196], ["C", 0.5012, 0.3359, 0.5208], ["C", 0.6647, 0.6659, 0.5206], ["C", 0.8394, 0.0035, 0.5208], ["C", 0.6707, 0.1713, 0.5202], ["C", 0.8347, 0.5034, 0.5213], ["C", 0.9995, 0.8334, 0.5217], ["C", 0.9992, 0.3349, 0.5215], ["Si", 0.1667, 0.6661, 0.4843], ["Si", 0.3327, 0.0009, 0.4832], ["Si", 0.1673, 0.1669, 0.4851], ["Si", 0.3321, 0.4997, 0.4844], ["Si", 0.4995, 0.8331, 0.4823], ["Si", 0.4995, 0.3338, 0.4844], ["Si", 0.6665, 0.6653, 0.4834], ["Si", 0.8363, 0.0017, 0.4834], ["Si", 0.6682, 0.1688, 0.4832], ["Si", 0.834, 0.5012, 0.4846], ["Si", 0.9998, 0.833, 0.4848], ["Si", 0.0002, 0.3341, 0.4847], ["C", 0.1667, 0.5, 0.4718], ["C", 0.3333, 0.8333, 0.4718], ["C", 0.1667, 1.0, 0.4718], ["C", 0.3333, 0.3333, 0.4718], ["C", 0.5, 0.6667, 0.4718], ["C", 0.5, 0.1667, 0.4718], ["C", 0.6667, 0.5, 0.4718], ["C", 0.8333, 0.8333, 0.4718], ["C", 0.6667, 1.0, 0.4718], ["C", 0.8333, 0.3333, 0.4718], ["C", 0.0, 0.6667, 0.4718], ["C", 0.0, 0.1667, 0.4718], ["Si", 0.1667, 0.5, 0.4349], ["Si", 0.3333, 0.8333, 0.4349], ["Si", 0.1667, 1.0, 0.4349], ["Si", 0.3333, 0.3333, 0.4349], ["Si", 0.5, 0.6667, 0.4349], ["Si", 0.5, 0.1667, 0.4349], ["Si", 0.6667, 0.5, 0.4349], ["Si", 0.8333, 0.8333, 0.4349], ["Si", 0.6667, 1.0, 0.4349], ["Si", 0.8333, 0.3333, 0.4349], ["Si", 0.0, 0.6667, 0.4349], ["Si", 0.0, 0.1667, 0.4349], ["C", 0.1667, 0.6667, 0.4227], ["C", 0.3333, 0.0, 0.4227], ["C", 0.1667, 0.1667, 0.4227], ["C", 0.3333, 0.5, 0.4227], ["C", 0.5, 0.8333, 0.4227], ["C", 0.5, 0.3333, 0.4227], ["C", 0.6667, 0.6667, 0.4227], ["C", 0.8333, 0.0, 0.4227], ["C", 0.6667, 0.1667, 0.4227], ["C", 0.8333, 0.5, 0.4227], ["C", 0.0, 0.8333, 0.4227], ["C", 0.0, 0.3333, 0.4227], ["Si", 0.1667, 0.6667, 0.386], ["Si", 0.3333, 0.0, 0.386], ["Si", 0.1667, 0.1667, 0.386], ["Si", 0.3333, 0.5, 0.386], ["Si", 0.5, 0.8333, 0.386], ["Si", 0.5, 0.3333, 0.386], ["Si", 0.6667, 0.6667, 0.386], ["Si", 0.8333, 0.0, 0.386], ["Si", 0.6667, 0.1667, 0.386], ["Si", 0.8333, 0.5, 0.386], ["Si", 0.0, 0.8333, 0.386], ["Si", 0.0, 0.3333, 0.386], ["C", 1.0, 0.5, 0.3738], ["C", 0.1667, 0.8333, 0.3738], ["C", 0.0, 0.0, 0.3738], ["C", 0.1667, 0.3333, 0.3738], ["C", 0.3333, 0.6667, 0.3738], ["C", 0.3333, 0.1667, 0.3738], ["C", 0.5, 0.5, 0.3738], ["C", 0.6667, 0.8333, 0.3738], ["C", 0.5, 1.0, 0.3738], ["C", 0.6667, 0.3333, 0.3738], ["C", 0.8333, 0.6667, 0.3738], ["C", 0.8333, 0.1667, 0.3738], ["Si", 1.0, 0.5, 0.337], ["Si", 0.1667, 0.8333, 0.337], ["Si", 0.0, 0.0, 0.337], ["Si", 0.1667, 0.3333, 0.337], ["Si", 0.3333, 0.6667, 0.337], ["Si", 0.3333, 0.1667, 0.337], ["Si", 0.5, 0.5, 0.337], ["Si", 0.6667, 0.8333, 0.337], ["Si", 0.5, 1.0, 0.337], ["Si", 0.6667, 0.3333, 0.337], ["Si", 0.8333, 0.6667, 0.337], ["Si", 0.8333, 0.1667, 0.337], ["C", 0.1667, 0.6667, 0.3248], ["C", 0.3333, 0.0, 0.3248], ["C", 0.1667, 0.1667, 0.3248], ["C", 0.3333, 0.5, 0.3248], ["C", 0.5, 0.8333, 0.3248], ["C", 0.5, 0.3333, 0.3248], ["C", 0.6667, 0.6667, 0.3248], ["C", 0.8333, 0.0, 0.3248], ["C", 0.6667, 0.1667, 0.3248], ["C", 0.8333, 0.5, 0.3248], ["C", 0.0, 0.8333, 0.3248], ["C", 0.0, 0.3333, 0.3248], ["H", 0.1667, 0.6667, 0.304], ["H", 0.3333, 0.0, 0.304], ["H", 0.1667, 0.1667, 0.304], ["H", 0.3333, 0.5, 0.304], ["H", 0.5, 0.8333, 0.304], ["H", 0.5, 0.3333, 0.304], ["H", 0.6667, 0.6667, 0.304], ["H", 0.8333, 0.0, 0.304], ["H", 0.6667, 0.1667, 0.304], ["H", 0.8333, 0.5, 0.304], ["H", 0.0, 0.8333, 0.304], ["H", 0.0, 0.3333, 0.304], ["Si", 0.9981, 0.4967, 0.9984], ["Si", 0.1648, 0.8378, 0.9992], ["Si", 0.9912, 0.9945, 0.9983], ["Si", 0.1678, 0.3298, 0.9982], ["Si", 0.3291, 0.6676, 0.9979], ["Si", 0.334, 0.1651, 0.0074], ["Si", 0.4958, 0.4976, 0.9976], ["Si", 0.6578, 0.8298, 0.9987], ["Si", 0.4983, 0.0011, 0.999], ["Si", 0.6728, 0.3324, 0.9979], ["Si", 0.833, 0.6616, 0.9974], ["Si", 0.8296, 0.1625, 0.0091], ["C", 0.163, 0.6669, 0.0111], ["C", 0.3331, 0.9987, 0.0133], ["C", 0.1635, 0.1622, 0.0115], ["C", 0.3301, 0.4985, 0.0111], ["C", 0.4952, 0.8328, 0.0119], ["C", 0.5027, 0.3333, 0.0113], ["C", 0.6643, 0.6639, 0.0105], ["C", 0.8288, 0.9947, 0.0127], ["C", 0.6643, 0.1656, 0.013], ["C", 0.8334, 0.4976, 0.0117], ["C", 0.9958, 0.8324, 0.0115], ["C", 0.0006, 0.33, 0.012], ["Si", 0.1657, 0.6669, 0.0481], ["Si", 0.3329, 0.9984, 0.0498], ["Si", 0.1657, 0.1658, 0.0493], ["Si", 0.3333, 0.5006, 0.048], ["Si", 0.4986, 0.8324, 0.0484], ["Si", 0.5019, 0.335, 0.049], ["Si", 0.6659, 0.6659, 0.0477], ["Si", 0.8322, 0.9973, 0.0497], ["Si", 0.6656, 0.1667, 0.0498], ["Si", 0.8338, 0.5005, 0.0482], ["Si", 0.9987, 0.8324, 0.0482], ["Si", 0.0015, 0.3346, 0.0494], ["C", 0.1667, 0.5, 0.0611], ["C", 0.3333, 0.8333, 0.0611], ["C", 0.1667, 1.0, 0.0611], ["C", 0.3333, 0.3333, 0.0611], ["C", 0.5, 0.6667, 0.0611], ["C", 0.5, 0.1667, 0.0611], ["C", 0.6667, 0.5, 0.0611], ["C", 0.8333, 0.8333, 0.0611], ["C", 0.6667, 1.0, 0.0611], ["C", 0.8333, 0.3333, 0.0611], ["C", 0.0, 0.6667, 0.0611], ["C", 0.0, 0.1667, 0.0611], ["Si", 0.1667, 0.5, 0.0979], ["Si", 0.3333, 0.8333, 0.0979], ["Si", 0.1667, 1.0, 0.0979], ["Si", 0.3333, 0.3333, 0.0979], ["Si", 0.5, 0.6667, 0.0979], ["Si", 0.5, 0.1667, 0.0979], ["Si", 0.6667, 0.5, 0.0979], ["Si", 0.8333, 0.8333, 0.0979], ["Si", 0.6667, 1.0, 0.0979], ["Si", 0.8333, 0.3333, 0.0979], ["Si", 0.0, 0.6667, 0.0979], ["Si", 0.0, 0.1667, 0.0979], ["C", 0.1667, 0.6667, 0.1102], ["C", 0.3333, 0.0, 0.1102], ["C", 0.1667, 0.1667, 0.1102], ["C", 0.3333, 0.5, 0.1102], ["C", 0.5, 0.8333, 0.1102], ["C", 0.5, 0.3333, 0.1102], ["C", 0.6667, 0.6667, 0.1102], ["C", 0.8333, 0.0, 0.1102], ["C", 0.6667, 0.1667, 0.1102], ["C", 0.8333, 0.5, 0.1102], ["C", 0.0, 0.8333, 0.1102], ["C", 0.0, 0.3333, 0.1102], ["Si", 0.1667, 0.6667, 0.1469], ["Si", 0.3333, 0.0, 0.1469], ["Si", 0.1667, 0.1667, 0.1469], ["Si", 0.3333, 0.5, 0.1469], ["Si", 0.5, 0.8333, 0.1469], ["Si", 0.5, 0.3333, 0.1469], ["Si", 0.6667, 0.6667, 0.1469], ["Si", 0.8333, 0.0, 0.1469], ["Si", 0.6667, 0.1667, 0.1469], ["Si", 0.8333, 0.5, 0.1469], ["Si", 0.0, 0.8333, 0.1469], ["Si", 0.0, 0.3333, 0.1469], ["C", 1.0, 0.5, 0.159], ["C", 0.1667, 0.8333, 0.159], ["C", 0.0, 0.0, 0.159], ["C", 0.1667, 0.3333, 0.159], ["C", 0.3333, 0.6667, 0.159], ["C", 0.3333, 0.1667, 0.159], ["C", 0.5, 0.5, 0.159], ["C", 0.6667, 0.8333, 0.159], ["C", 0.5, 1.0, 0.159], ["C", 0.6667, 0.3333, 0.159], ["C", 0.8333, 0.6667, 0.159], ["C", 0.8333, 0.1667, 0.159], ["Si", 1.0, 0.5, 0.1958], ["Si", 0.1667, 0.8333, 0.1958], ["Si", 0.0, 0.0, 0.1958], ["Si", 0.1667, 0.3333, 0.1958], ["Si", 0.3333, 0.6667, 0.1958], ["Si", 0.3333, 0.1667, 0.1958], ["Si", 0.5, 0.5, 0.1958], ["Si", 0.6667, 0.8333, 0.1958], ["Si", 0.5, 1.0, 0.1958], ["Si", 0.6667, 0.3333, 0.1958], ["Si", 0.8333, 0.6667, 0.1958], ["Si", 0.8333, 0.1667, 0.1958], ["C", 0.1667, 0.6667, 0.2081], ["C", 0.3333, 0.0, 0.2081], ["C", 0.1667, 0.1667, 0.2081], ["C", 0.3333, 0.5, 0.2081], ["C", 0.5, 0.8333, 0.2081], ["C", 0.5, 0.3333, 0.2081], ["C", 0.6667, 0.6667, 0.2081], ["C", 0.8333, 0.0, 0.2081], ["C", 0.6667, 0.1667, 0.2081], ["C", 0.8333, 0.5, 0.2081], ["C", 0.0, 0.8333, 0.2081], ["C", 0.0, 0.3333, 0.2081], ["H", 0.1667, 0.6667, 0.2289], ["H", 0.3333, 0.0, 0.2289], ["H", 0.1667, 0.1667, 0.2289], ["H", 0.3333, 0.5, 0.2289], ["H", 0.5, 0.8333, 0.2289], ["H", 0.5, 0.3333, 0.2289], ["H", 0.6667, 0.6667, 0.2289], ["H", 0.8333, 0.0, 0.2289], ["H", 0.6667, 0.1667, 0.2289], ["H", 0.8333, 0.5, 0.2289], ["H", 0.0, 0.8333, 0.2289], ["H", 0.0, 0.3333, 0.2289], ["O", 0.0564, 0.3227, 0.9095], ["O", 0.0668, 0.3192, 0.6213], ["O", 0.8173, 0.1467, 0.5647], ["O", 0.2315, 0.3654, 0.8484], ["O", 0.1241, 0.9416, 0.6919], ["O", 0.4773, 0.2091, 0.8421], ["O", 0.7509, 0.2144, 0.799], ["O", 0.3776, 0.7091, 0.5644], ["Sr", 0.8236, 0.8695, 0.8206], ["Sr", 0.5682, 0.759, 0.8784], ["O", 0.7536, 0.4012, 0.6299], ["Sr", 0.2084, 0.7879, 0.666], ["Sr", 0.2653, 0.939, 0.8845], ["O", 0.0287, 0.855, 0.9094], ["O", 0.3548, 0.1651, 0.5661], ["Sr", 0.3461, 0.7755, 0.7642], ["Sr", 0.7931, 0.7987, 0.9372], ["Sr", 0.7247, 0.1869, 0.7109], ["Sr", 0.5673, 0.379, 0.9348], ["O", 0.0066, 0.5759, 0.6832], ["O", 0.9743, 0.0031, 0.9672], ["Sr", 0.844, 0.3386, 0.592], ["Sr", 0.5555, 0.1956, 0.6517], ["O", 0.2774, 0.7284, 0.9074], ["Sr", 0.0081, 0.7787, 0.5956], ["Sr", 0.7759, 0.6392, 0.6503], ["O", 0.3799, 0.7054, 0.6795], ["Sr", 0.9407, 0.7289, 0.7137], ["O", 0.959, 0.3042, 0.7407], ["Sr", 0.618, 0.7325, 0.5866], ["Sr", 0.4237, 0.356, 0.8735], ["Sr", 0.1581, 0.7252, 0.8216], ["Sr", 0.5561, 0.3949, 0.5982], ["O", 0.3903, 0.5855, 0.7421], ["O", 0.6671, 0.3251, 0.5645], ["Sr", 0.9214, 0.2388, 0.948], ["Sr", 0.8634, 0.0586, 0.6054], ["Sr", 0.6253, 0.6302, 0.7666], ["Sr", 0.1856, 0.0599, 0.9422], ["O", 0.7606, 0.1085, 0.6678], ["Sr", 0.9673, 0.0227, 0.6725], ["Sr", 0.1849, 0.3336, 0.7629], ["O", 0.8442, 0.6566, 0.9662], ["Sr", 0.0792, 0.6776, 0.9397], ["O", 0.0124, 0.5218, 0.5654], ["Sr", 0.4965, 0.8725, 0.9379], ["Sr", 0.8948, 0.6929, 0.8701], ["Sr", 0.323, 0.4183, 0.6499], ["O", 0.2975, 0.1852, 0.7524], ["O", 0.6834, 0.4487, 0.7791], ["Sr", 0.705, 0.399, 0.8245], ["O", 0.4922, 0.5051, 0.5646], ["O", 0.9919, 0.9941, 0.5674], ["O", 0.0313, 0.1055, 0.7944], ["O", 0.169, 0.3449, 0.5658], ["O", 0.0006, 0.4747, 0.9675], ["O", 0.1683, 0.5192, 0.7951], ["Sr", 0.9328, 0.4688, 0.7692], ["O", 0.483, 0.4784, 0.9665], ["O", 0.1579, 0.3091, 0.9671], ["O", 0.6066, 0.9328, 0.609], ["O", 0.5963, 0.8083, 0.796], ["Sr", 0.9852, 0.2725, 0.8226], ["Sr", 0.7916, 0.0402, 0.7672], ["O", 0.3262, 0.6724, 0.9665], ["Sr", 0.1514, 0.517, 0.8763], ["O", 0.3668, 0.7558, 0.8469], ["O", 0.8346, 0.8317, 0.7493], ["O", 0.1679, 0.3033, 0.6856], ["Sr", 0.2009, 0.547, 0.5949], ["Sr", 0.9389, 0.0886, 0.8857], ["Sr", 0.5147, 0.1826, 0.768], ["O", 0.3739, 0.2405, 0.6295], ["O", 0.0921, 0.7113, 0.75], ["Sr", 0.397, 0.5885, 0.821], ["O", 0.3652, 0.1767, 0.9088], ["Sr", 0.3975, 0.9308, 0.5904], ["O", 0.5588, 0.6008, 0.6265], ["Sr", 0.3072, 0.494, 0.9361], ["Sr", 0.3068, 0.1852, 0.7059], ["O", 0.185, 0.8475, 0.5639], ["Sr", 0.5693, 0.7789, 0.7136], ["Sr", 0.1918, 0.1809, 0.595], ["O", 0.2074, 0.7608, 0.6189], ["O", 0.5287, 0.5555, 0.9069], ["O", 0.7241, 0.9419, 0.9094], ["Sr", 0.1021, 0.9445, 0.7638], ["O", 0.4982, 0.0251, 0.9687], ["O", 0.5493, 0.2442, 0.6946], ["Sr", 0.5659, 0.0047, 0.8253], ["O", 0.9083, 0.8861, 0.6275], ["O", 0.7521, 0.778, 0.6839], ["Sr", 0.5968, 0.8344, 0.6516], ["O", 0.9591, 0.5285, 0.8486], ["Sr", 0.2424, 0.108, 0.8212], ["Sr", 0.176, 0.5093, 0.7093], ["O", 0.8018, 0.0354, 0.8467], ["O", 0.321, 0.9584, 0.7937], ["O", 0.1788, 0.8696, 0.9685], ["O", 0.0781, 0.8858, 0.8444], ["O", 0.8086, 0.6663, 0.566], ["O", 0.6825, 0.3233, 0.9673], ["Sr", 0.9397, 0.362, 0.6569], ["O", 0.5795, 0.9888, 0.7399], ["O", 0.6693, 0.6386, 0.8466], ["O", 0.6576, 0.8448, 0.9679]]}, "structure_after_r2scan": {"lattice_angstrom": [[9.228, 5.328, 0.0], [-9.228, 5.328, 0.0], [0.0, 0.0, 51.43]], "sites_fractional": [["Si", 0.0037, 0.5056, 0.5343], ["Si", 0.1676, 0.8335, 0.5335], ["Si", 0.0021, 0.9979, 0.5357], ["Si", 0.1667, 0.3358, 0.5346], ["Si", 0.3383, 0.6714, 0.5337], ["Si", 0.34, 0.1703, 0.5348], ["Si", 0.4939, 0.4975, 0.5339], ["Si", 0.6715, 0.8364, 0.5246], ["Si", 0.503, 0.0055, 0.5246], ["Si", 0.6679, 0.3363, 0.5336], ["Si", 0.831, 0.6659, 0.5349], ["Si", 0.8332, 0.1649, 0.534], ["C", 0.1712, 0.6695, 0.521], ["C", 0.3342, 0.0017, 0.5203], ["C", 0.1686, 0.1667, 0.5225], ["C", 0.3325, 0.5026, 0.5209], ["C", 0.5034, 0.8371, 0.5194], ["C", 0.5018, 0.3358, 0.5209], ["C", 0.6645, 0.6657, 0.5208], ["C", 0.8387, 0.0025, 0.5206], ["C", 0.6703, 0.1701, 0.5201], ["C", 0.8348, 0.5026, 0.5213], ["C", 0.9993, 0.8325, 0.5217], ["C", 0.9986, 0.334, 0.5217], ["Si", 0.1664, 0.6658, 0.4845], ["Si", 0.3326, 0.0007, 0.4833], ["Si", 0.1674, 0.1667, 0.4853], ["Si", 0.3318, 0.4994, 0.4845], ["Si", 0.4994, 0.8328, 0.4821], ["Si", 0.4996, 0.3339, 0.4845], ["Si", 0.6665, 0.6655, 0.4834], ["Si", 0.836, 0.0013, 0.4834], ["Si", 0.6681, 0.1687, 0.4832], ["Si", 0.8341, 0.5011, 0.4847], ["Si", 0.9998, 0.8326, 0.4849], ["Si", 0.9999, 0.3338, 0.4849], ["C", 0.1667, 0.5, 0.4718], ["C", 0.3333, 0.8333, 0.4718], ["C", 0.1667, 1.0, 0.4718], ["C", 0.3333, 0.3333, 0.4718], ["C", 0.5, 0.6667, 0.4718], ["C", 0.5, 0.1667, 0.4718], ["C", 0.6667, 0.5, 0.4718], ["C", 0.8333, 0.8333, 0.4718], ["C", 0.6667, 1.0, 0.4718], ["C", 0.8333, 0.3333, 0.4718], ["C", 0.0, 0.6667, 0.4718], ["C", 0.0, 0.1667, 0.4718], ["Si", 0.1667, 0.5, 0.4349], ["Si", 0.3333, 0.8333, 0.4349], ["Si", 0.1667, 1.0, 0.4349], ["Si", 0.3333, 0.3333, 0.4349], ["Si", 0.5, 0.6667, 0.4349], ["Si", 0.5, 0.1667, 0.4349], ["Si", 0.6667, 0.5, 0.4349], ["Si", 0.8333, 0.8333, 0.4349], ["Si", 0.6667, 1.0, 0.4349], ["Si", 0.8333, 0.3333, 0.4349], ["Si", 0.0, 0.6667, 0.4349], ["Si", 0.0, 0.1667, 0.4349], ["C", 0.1667, 0.6667, 0.4227], ["C", 0.3333, 0.0, 0.4227], ["C", 0.1667, 0.1667, 0.4227], ["C", 0.3333, 0.5, 0.4227], ["C", 0.5, 0.8333, 0.4227], ["C", 0.5, 0.3333, 0.4227], ["C", 0.6667, 0.6667, 0.4227], ["C", 0.8333, 0.0, 0.4227], ["C", 0.6667, 0.1667, 0.4227], ["C", 0.8333, 0.5, 0.4227], ["C", 0.0, 0.8333, 0.4227], ["C", 0.0, 0.3333, 0.4227], ["Si", 0.1667, 0.6667, 0.386], ["Si", 0.3333, 0.0, 0.386], ["Si", 0.1667, 0.1667, 0.386], ["Si", 0.3333, 0.5, 0.386], ["Si", 0.5, 0.8333, 0.386], ["Si", 0.5, 0.3333, 0.386], ["Si", 0.6667, 0.6667, 0.386], ["Si", 0.8333, 0.0, 0.386], ["Si", 0.6667, 0.1667, 0.386], ["Si", 0.8333, 0.5, 0.386], ["Si", 0.0, 0.8333, 0.386], ["Si", 0.0, 0.3333, 0.386], ["C", 1.0, 0.5, 0.3738], ["C", 0.1667, 0.8333, 0.3738], ["C", 0.0, 0.0, 0.3738], ["C", 0.1667, 0.3333, 0.3738], ["C", 0.3333, 0.6667, 0.3738], ["C", 0.3333, 0.1667, 0.3738], ["C", 0.5, 0.5, 0.3738], ["C", 0.6667, 0.8333, 0.3738], ["C", 0.5, 1.0, 0.3738], ["C", 0.6667, 0.3333, 0.3738], ["C", 0.8333, 0.6667, 0.3738], ["C", 0.8333, 0.1667, 0.3738], ["Si", 1.0, 0.5, 0.337], ["Si", 0.1667, 0.8333, 0.337], ["Si", 0.0, 0.0, 0.337], ["Si", 0.1667, 0.3333, 0.337], ["Si", 0.3333, 0.6667, 0.337], ["Si", 0.3333, 0.1667, 0.337], ["Si", 0.5, 0.5, 0.337], ["Si", 0.6667, 0.8333, 0.337], ["Si", 0.5, 1.0, 0.337], ["Si", 0.6667, 0.3333, 0.337], ["Si", 0.8333, 0.6667, 0.337], ["Si", 0.8333, 0.1667, 0.337], ["C", 0.1667, 0.6667, 0.3248], ["C", 0.3333, 0.0, 0.3248], ["C", 0.1667, 0.1667, 0.3248], ["C", 0.3333, 0.5, 0.3248], ["C", 0.5, 0.8333, 0.3248], ["C", 0.5, 0.3333, 0.3248], ["C", 0.6667, 0.6667, 0.3248], ["C", 0.8333, 0.0, 0.3248], ["C", 0.6667, 0.1667, 0.3248], ["C", 0.8333, 0.5, 0.3248], ["C", 0.0, 0.8333, 0.3248], ["C", 0.0, 0.3333, 0.3248], ["H", 0.1667, 0.6667, 0.304], ["H", 0.3333, 0.0, 0.304], ["H", 0.1667, 0.1667, 0.304], ["H", 0.3333, 0.5, 0.304], ["H", 0.5, 0.8333, 0.304], ["H", 0.5, 0.3333, 0.304], ["H", 0.6667, 0.6667, 0.304], ["H", 0.8333, 0.0, 0.304], ["H", 0.6667, 0.1667, 0.304], ["H", 0.8333, 0.5, 0.304], ["H", 0.0, 0.8333, 0.304], ["H", 0.0, 0.3333, 0.304], ["Si", 0.9974, 0.4977, 0.9984], ["Si", 0.1639, 0.8375, 0.9995], ["Si", 0.9943, 0.9961, 0.9987], ["Si", 0.1681, 0.3305, 0.9985], ["Si", 0.3298, 0.6674, 0.9977], ["Si", 0.3353, 0.1657, 0.008], ["Si", 0.4956, 0.4966, 0.9985], ["Si", 0.6597, 0.829, 0.999], ["Si", 0.4981, 0.9992, 0.9991], ["Si", 0.6726, 0.3306, 0.9984], ["Si", 0.8303, 0.6604, 0.9974], ["Si", 0.8299, 0.1625, 0.0084], ["C", 0.1637, 0.6671, 0.011], ["C", 0.3331, 0.9984, 0.0133], ["C", 0.1651, 0.1634, 0.0119], ["C", 0.3303, 0.499, 0.0112], ["C", 0.4961, 0.8318, 0.0118], ["C", 0.5035, 0.3331, 0.0119], ["C", 0.664, 0.6632, 0.011], ["C", 0.83, 0.9954, 0.0127], ["C", 0.6641, 0.1638, 0.0131], ["C", 0.8331, 0.4978, 0.0118], ["C", 0.9947, 0.8311, 0.0115], ["C", 0.0003, 0.3306, 0.0118], ["Si", 0.1656, 0.6669, 0.0479], ["Si", 0.333, 0.9984, 0.0498], ["Si", 0.166, 0.1659, 0.0494], ["Si", 0.3332, 0.5008, 0.048], ["Si", 0.4987, 0.8322, 0.0482], ["Si", 0.502, 0.3347, 0.0492], ["Si", 0.6657, 0.6658, 0.0478], ["Si", 0.8322, 0.9976, 0.0496], ["Si", 0.6657, 0.1661, 0.0497], ["Si", 0.8337, 0.5005, 0.0482], ["Si", 0.9982, 0.8319, 0.0481], ["Si", 0.001, 0.3344, 0.0493], ["C", 0.1667, 0.5, 0.0611], ["C", 0.3333, 0.8333, 0.0611], ["C", 0.1667, 1.0, 0.0611], ["C", 0.3333, 0.3333, 0.0611], ["C", 0.5, 0.6667, 0.0611], ["C", 0.5, 0.1667, 0.0611], ["C", 0.6667, 0.5, 0.0611], ["C", 0.8333, 0.8333, 0.0611], ["C", 0.6667, 1.0, 0.0611], ["C", 0.8333, 0.3333, 0.0611], ["C", 0.0, 0.6667, 0.0611], ["C", 0.0, 0.1667, 0.0611], ["Si", 0.1667, 0.5, 0.0979], ["Si", 0.3333, 0.8333, 0.0979], ["Si", 0.1667, 1.0, 0.0979], ["Si", 0.3333, 0.3333, 0.0979], ["Si", 0.5, 0.6667, 0.0979], ["Si", 0.5, 0.1667, 0.0979], ["Si", 0.6667, 0.5, 0.0979], ["Si", 0.8333, 0.8333, 0.0979], ["Si", 0.6667, 1.0, 0.0979], ["Si", 0.8333, 0.3333, 0.0979], ["Si", 0.0, 0.6667, 0.0979], ["Si", 0.0, 0.1667, 0.0979], ["C", 0.1667, 0.6667, 0.1102], ["C", 0.3333, 0.0, 0.1102], ["C", 0.1667, 0.1667, 0.1102], ["C", 0.3333, 0.5, 0.1102], ["C", 0.5, 0.8333, 0.1102], ["C", 0.5, 0.3333, 0.1102], ["C", 0.6667, 0.6667, 0.1102], ["C", 0.8333, 0.0, 0.1102], ["C", 0.6667, 0.1667, 0.1102], ["C", 0.8333, 0.5, 0.1102], ["C", 0.0, 0.8333, 0.1102], ["C", 0.0, 0.3333, 0.1102], ["Si", 0.1667, 0.6667, 0.1469], ["Si", 0.3333, 0.0, 0.1469], ["Si", 0.1667, 0.1667, 0.1469], ["Si", 0.3333, 0.5, 0.1469], ["Si", 0.5, 0.8333, 0.1469], ["Si", 0.5, 0.3333, 0.1469], ["Si", 0.6667, 0.6667, 0.1469], ["Si", 0.8333, 0.0, 0.1469], ["Si", 0.6667, 0.1667, 0.1469], ["Si", 0.8333, 0.5, 0.1469], ["Si", 0.0, 0.8333, 0.1469], ["Si", 0.0, 0.3333, 0.1469], ["C", 1.0, 0.5, 0.159], ["C", 0.1667, 0.8333, 0.159], ["C", 0.0, 0.0, 0.159], ["C", 0.1667, 0.3333, 0.159], ["C", 0.3333, 0.6667, 0.159], ["C", 0.3333, 0.1667, 0.159], ["C", 0.5, 0.5, 0.159], ["C", 0.6667, 0.8333, 0.159], ["C", 0.5, 1.0, 0.159], ["C", 0.6667, 0.3333, 0.159], ["C", 0.8333, 0.6667, 0.159], ["C", 0.8333, 0.1667, 0.159], ["Si", 1.0, 0.5, 0.1958], ["Si", 0.1667, 0.8333, 0.1958], ["Si", 0.0, 0.0, 0.1958], ["Si", 0.1667, 0.3333, 0.1958], ["Si", 0.3333, 0.6667, 0.1958], ["Si", 0.3333, 0.1667, 0.1958], ["Si", 0.5, 0.5, 0.1958], ["Si", 0.6667, 0.8333, 0.1958], ["Si", 0.5, 1.0, 0.1958], ["Si", 0.6667, 0.3333, 0.1958], ["Si", 0.8333, 0.6667, 0.1958], ["Si", 0.8333, 0.1667, 0.1958], ["C", 0.1667, 0.6667, 0.2081], ["C", 0.3333, 0.0, 0.2081], ["C", 0.1667, 0.1667, 0.2081], ["C", 0.3333, 0.5, 0.2081], ["C", 0.5, 0.8333, 0.2081], ["C", 0.5, 0.3333, 0.2081], ["C", 0.6667, 0.6667, 0.2081], ["C", 0.8333, 0.0, 0.2081], ["C", 0.6667, 0.1667, 0.2081], ["C", 0.8333, 0.5, 0.2081], ["C", 0.0, 0.8333, 0.2081], ["C", 0.0, 0.3333, 0.2081], ["H", 0.1667, 0.6667, 0.2289], ["H", 0.3333, 0.0, 0.2289], ["H", 0.1667, 0.1667, 0.2289], ["H", 0.3333, 0.5, 0.2289], ["H", 0.5, 0.8333, 0.2289], ["H", 0.5, 0.3333, 0.2289], ["H", 0.6667, 0.6667, 0.2289], ["H", 0.8333, 0.0, 0.2289], ["H", 0.6667, 0.1667, 0.2289], ["H", 0.8333, 0.5, 0.2289], ["H", 0.0, 0.8333, 0.2289], ["H", 0.0, 0.3333, 0.2289], ["O", 0.0765, 0.3484, 0.9102], ["O", 0.0665, 0.3082, 0.6214], ["O", 0.8131, 0.1404, 0.5647], ["O", 0.2531, 0.3712, 0.8495], ["O", 0.1239, 0.9249, 0.6912], ["O", 0.4976, 0.2178, 0.8444], ["O", 0.7754, 0.2205, 0.8007], ["O", 0.3778, 0.7095, 0.5643], ["Sr", 0.8454, 0.8736, 0.8213], ["Sr", 0.6107, 0.7924, 0.8777], ["O", 0.7504, 0.3888, 0.6299], ["Sr", 0.2048, 0.7702, 0.6668], ["Sr", 0.2901, 0.972, 0.8862], ["O", 0.0527, 0.887, 0.9095], ["O", 0.3565, 0.1652, 0.5658], ["Sr", 0.3551, 0.7725, 0.7647], ["Sr", 0.8212, 0.8235, 0.9376], ["Sr", 0.7304, 0.1819, 0.711], ["Sr", 0.6079, 0.4229, 0.9368], ["O", 0.0088, 0.5548, 0.6851], ["O", 0.9863, 0.0101, 0.9677], ["Sr", 0.8467, 0.3351, 0.5915], ["Sr", 0.5534, 0.1764, 0.6509], ["O", 0.2945, 0.7582, 0.9068], ["Sr", 0.0032, 0.7677, 0.5958], ["Sr", 0.7605, 0.6184, 0.6509], ["O", 0.3808, 0.6974, 0.6804], ["Sr", 0.9489, 0.7216, 0.7157], ["O", 0.972, 0.3008, 0.742], ["Sr", 0.6195, 0.7238, 0.5878], ["Sr", 0.4574, 0.3827, 0.8746], ["Sr", 0.1841, 0.7345, 0.823], ["Sr", 0.5486, 0.3795, 0.5972], ["O", 0.3992, 0.5828, 0.7433], ["O", 0.6693, 0.3215, 0.5644], ["Sr", 0.9251, 0.2466, 0.9469], ["Sr", 0.8565, 0.0486, 0.6058], ["Sr", 0.6418, 0.6331, 0.7669], ["Sr", 0.2106, 0.0791, 0.9444], ["O", 0.7607, 0.0962, 0.6681], ["Sr", 0.9633, 0.0053, 0.673], ["Sr", 0.201, 0.3329, 0.764], ["O", 0.8311, 0.6505, 0.966], ["Sr", 0.1067, 0.686, 0.9399], ["O", 0.0141, 0.5213, 0.5657], ["Sr", 0.5126, 0.8736, 0.9377], ["Sr", 0.9261, 0.7094, 0.8712], ["Sr", 0.313, 0.3919, 0.6491], ["O", 0.3081, 0.1786, 0.7531], ["O", 0.6937, 0.4469, 0.7804], ["Sr", 0.7254, 0.405, 0.8262], ["O", 0.4908, 0.5022, 0.5649], ["O", 0.9875, 0.99, 0.5672], ["O", 0.0487, 0.1088, 0.796], ["O", 0.1678, 0.343, 0.5657], ["O", 0.9988, 0.4791, 0.9674], ["O", 0.1852, 0.5188, 0.7964], ["Sr", 0.9461, 0.4642, 0.771], ["O", 0.4808, 0.4721, 0.9676], ["O", 0.1589, 0.3114, 0.9673], ["O", 0.6003, 0.9251, 0.6099], ["O", 0.6189, 0.8109, 0.7967], ["Sr", 0.0086, 0.2784, 0.8239], ["Sr", 0.8093, 0.0416, 0.7674], ["O", 0.3265, 0.6711, 0.9662], ["Sr", 0.1856, 0.5414, 0.8767], ["O", 0.3957, 0.7586, 0.847], ["O", 0.8554, 0.8348, 0.7506], ["O", 0.169, 0.2828, 0.6861], ["Sr", 0.2053, 0.5416, 0.595], ["Sr", 0.9711, 0.1111, 0.8872], ["Sr", 0.5277, 0.1801, 0.7688], ["O", 0.3682, 0.2186, 0.6283], ["O", 0.1018, 0.7112, 0.7525], ["Sr", 0.4188, 0.5907, 0.8214], ["O", 0.3859, 0.2127, 0.9107], ["Sr", 0.3909, 0.9223, 0.5912], ["O", 0.5439, 0.5816, 0.6267], ["Sr", 0.3189, 0.4912, 0.9365], ["Sr", 0.3087, 0.1681, 0.7062], ["O", 0.1829, 0.8489, 0.5642], ["Sr", 0.5686, 0.7729, 0.7139], ["Sr", 0.1867, 0.1746, 0.5934], ["O", 0.2012, 0.7464, 0.6191], ["O", 0.5524, 0.5899, 0.908], ["O", 0.7569, 0.9772, 0.9119], ["Sr", 0.1142, 0.9432, 0.7663], ["O", 0.4951, 0.0167, 0.9686], ["O", 0.5511, 0.2302, 0.6936], ["Sr", 0.584, 0.0066, 0.8254], ["O", 0.88, 0.86, 0.6269], ["O", 0.7495, 0.7639, 0.6849], ["Sr", 0.595, 0.8197, 0.6517], ["O", 0.9861, 0.5419, 0.8501], ["Sr", 0.267, 0.1193, 0.8227], ["Sr", 0.1775, 0.4904, 0.7096], ["O", 0.8144, 0.0264, 0.8495], ["O", 0.3466, 0.9637, 0.7954], ["O", 0.1765, 0.871, 0.9689], ["O", 0.108, 0.8977, 0.8453], ["O", 0.8072, 0.663, 0.5659], ["O", 0.6808, 0.3169, 0.9678], ["Sr", 0.9354, 0.3498, 0.6566], ["O", 0.5907, 0.9882, 0.741], ["O", 0.6972, 0.644, 0.848], ["O", 0.6638, 0.8408, 0.9681]]}, "definitions": "The barrier for holes is the channel's valence edge less the insulator's, and that for electrons is the insulator's conduction edge less the channel's. By our own rule, the glass's valence edge passes over one filled level for every 20 anions, which in oxides usually puts it 0.2 to 0.7 eV under the highest, and with nitrogen can put it further. Its conduction edge passes over up to as many empty levels that are spread over fewer than ten atoms.", "notes_on_the_results": {"known_limit": "Against 12 measured cases on GaN and SiC, ten of this method's conduction edges were within about 0.8 eV, as often high as low. MgO's was about 3 eV too low, and that of an oxide of Al and Ti 1.5 eV too high. So a change in the barrier for electrons between insulators was no better than predicting none. "}, "run_times": ["r²SCAN and HSE06 on the channel's crystal (8 atoms): 8 s on 16 vCPUs (Intel Xeon).", "melt, quench and vibrations of the glass with PET-MAD, 6 runs (100 atoms): 852 to 1,405 s each on 4 vCPUs (AMD EPYC, Intel Xeon).", "r²SCAN relaxation of the glass in the DFT code, 6 runs (100 atoms): 129 to 1,080 s each on 16 vCPUs (AMD EPYC, Intel Xeon).", "levels of the glass in the DFT code, once with HSE06 and twice with dielectric-dependent PBE0, 6 runs (100 atoms): 289 to 394 s each on 16 vCPUs (AMD EPYC, Intel Xeon).", "melt and quench of the insulator on the channel with PET-MAD, 10 runs (274 atoms): 671 to 1,560 s each on 16 vCPUs (AMD EPYC, Intel Xeon).", "r²SCAN relaxation of the stack in the DFT code, 10 runs (370 atoms): 240 to 787 s each on 16 vCPUs (AMD EPYC, Intel Xeon)."]}